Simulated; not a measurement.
{"formula": "Ca3SiO", "space_group": "Imma", "property": "point defect", "of": {"defect": "Si on O's site"}, "method": {"name": "r²SCAN supercell at one k-point, searched from several starting structures in PBEsol, corrected for its size, and set against HSE06's band edges", "program": "VASP 6.6.1, with our DFT code for the band edges and the permittivity, and pydefect 0.10.1 for the correction", "known_error": "This sort of defect wasn't checked systematically, but donors' levels deeper than 0.1 eV were 0.4 eV from measured ones on average, and anion vacancies' 0.6 eV; formation energies were 0.5 eV off for Schottky and Frenkel pairs, nearly all in halides, and a like calculation of neutral oxygen vacancies was 0.8 eV off."}, "notes": ["Charges from +2 to −2 were calculated, in a supercell of 60 atoms whose images lie 11.5 Å apart. There, at one mean-value k-point, away from Γ, VASP relaxed 17 defect structures with PBEsol, and then, with r²SCAN, the best at each charge that the defect held. A relaxation stops, often at its first step in the second functional, once it is predicted to gain under 4 meV more in the first or 8 meV in the second, and that gain is counted. One that runs out of steps may have up to 50 meV left. The size correction (after Kumagai and Oba) uses a static permittivity of 28 to 32 by axis, from our DFT code's perturbation theory with r²SCAN. That functional gives this crystal a direct gap of only 0.30 eV, so the permittivity is a rough one, from a coarse k-mesh that avoids the points of high symmetry.", "O₂ is taken as no richer than at 1000 K and 1 bar, and all else is at 0 K.", "The remaining notes are on the crystal's structure and ground state.", "A measured crystal that otherwise matches it is reported with a distortion to a lower symmetry, which the calculated one lacks."], "caution": "Some of these results are doubtful; see the notes after them.", "structure": {"cell": {"a": 6.636, "b": 9.387, "c": 6.659}, "sites": [["Ca", "4e", 0, 0.25, 0.0361], ["Ca", "8g", 0.25, 0.5184, 0.25], ["Si", "4e", 0, 0.25, 0.501], ["O", "4a", 0, 0, 0]], "relaxed_in": "r²SCAN", "starting_structure": "a calculated one from the Materials Project"}, "values": {"host_band_gap_eV": 0.59, "stable_charges": [1, -1, -2], "further_charges_may_be_stable": true, "transition_levels": [{"charges": "+1/-1", "above_valence_band_eV": 0.18, "below_conduction_band_eV": 0.41}, {"charges": "-1/-2", "above_valence_band_eV": 0.55, "below_conduction_band_eV": 0.04}], "formation_energy_with_fermi_level_at_valence_band_top_eV": {"+2": 3.92, "+1": 3.84, "0": 4.07, "-1": 4.21, "-2": 4.75}, "formation_energy_with_fermi_level_in_mid_gap_eV": 3.91, "growth_for_these_energies": {"favours_the_defect": "most", "chemical_potentials_from_elements_at_0_K_eV": {"Si": -0.79, "O": -6.12}, "in_equilibrium_with": ["solid CaSi from the Materials Project", "solid Ca₅Si₃ from the Materials Project"]}, "opposite_growth": {"chemical_potentials_from_elements_at_0_K_eV": {"Si": -1.76, "O": -6.44}, "in_equilibrium_with": ["elemental Ca", "solid CaO from the Materials Project"], "adds_to_formation_energy_eV": 0.66}, "unpaired_electrons": {"+1": 1, "-1": 1, "-2": 0}, "capture_of_a_carrier": {"charge_before": 1, "captures": "electron", "zero_phonon_line_eV": 0.36, "relaxation_energy_eV": 0.58, "mean_phonon_energy_meV": null, "huang_rhys_factor": null, "classical_barrier_to_nonradiative_capture_eV": null, "emission_peak_if_radiative_eV": null, "emission_width_at_300_K_eV": null}}, "ground_state": {"method": "r²SCAN", "program": "our DFT code", "energy_above_hull_meV_per_atom": 0, "magnetic_order": "none"}, "notes_on_the_results": {"notes": ["Aligned by the mean electrostatic potential, HSE06's valence-band top lies 0.17 eV below r²SCAN's, and its conduction-band bottom 0.11 eV above r²SCAN's, whose gap is 0.30 eV with the supercell's settings. Unless it is said below, a deep level stays put while those edges move, so its depth changes by that edge's shift.", "The level (+1/−1) takes more than one electron at once, but there the charge 0 lies 0.04 eV higher, so near that a negative U isn't shown.", "At a charge of −2, it has 1 Si at 2.27 Å, where O had 6 Ca at 2.36 Å (of which 6 Ca are now 2.84 to 5.30 Å away), and lies 3.5 Å off the site, and one Si atom has moved 1.1 Å away from the defect's site. At a charge of −1, with one unpaired electron and 65% of the atoms' spin on five Ca and one Si, it has 1 Si at 2.25 Å, where O had 6 Ca at 2.36 Å (of which 6 Ca are now 2.79 to 5.18 Å away), and lies 3.3 Å off the site, and one Si atom has moved 1.0 Å away from the defect's site. At a charge of +1, with one unpaired electron and 74% of the atoms' spin on five Ca and one Si, it has 2 Si at 2.36 to 2.59 Å and 2 Ca at 2.63 to 2.74 Å, where O had 6 Ca at 2.36 Å (of which 4 Ca are now 3.01 to 4.90 Å away), and lies 2.7 Å off the site, and 2 Ca atoms have moved 0.6 to 0.8 Å off their sites.", "At a charge of +1 the defect can capture an electron from the conduction-band bottom, which frees 0.36 eV. The atoms then rearrange, by 20.7 amu^½ Å in mass-weighted distance, and give 0.58 eV to phonons, which is more than that, so it gives off no light. Of that relaxation, 0.10 eV is the correction for the cell's size, mostly for the ions' polarisation beyond it. The motion and its forces are only those within the cell. An atom moves by 1.5 Å or more, so that distance is too long if a like site lies nearer. By the forces that set off that motion, the phonons' mean energy is 14 meV, and so the Huang–Rhys factor is 41. The two states' parabolas cross 0.02 eV up, which is the classical barrier to capture without light. Any error in HSE06's gap passes into these energies. This capture is at the level (+1/0), 0.22 eV above the valence-band top and 0.36 eV below the conduction-band bottom. That isn't among the levels above, since the state at a charge of 0 misses being stable by 0.04 eV where it comes nearest. In that state, it has 1 Si at 2.21 Å, where O had 6 Ca at 2.36 Å (of which 6 Ca are now 2.74 to 4.97 Å away), and lies 3.0 Å off the site, and one Si atom has moved 0.9 Å away from the defect's site. One pair of parabolas doesn't describe so long a move, so the phonons' energy, the Huang–Rhys factor and the barrier can't be trusted. In our tests in GaN, this method's emission peaks were 0.15 to 0.9 eV too low.", "That near the conduction-band bottom, and at so high a charge, (−1/−2) may not lie in the gap at all, given the error of the correction for the cell's size.", "The level (−1/−2) lies inside r²SCAN's own conduction band, and would leave the gap if it moved with that edge to HSE06's. At a charge of −2, −1 and +1 it has moved so far that it is really an interstitial beside a vacancy. Only the nearest neighbours are listed, so longer bonds may be left out.", "The remaining notes are on the crystal's structure and ground state.", "In r²SCAN, a gap as narrow as this crystal's is often half the real one, or less."]}, "run_times": {"this_property": ["Our DFT code, r²SCAN single point (10 atoms, 48 k-points): 4 s on 4 vCPUs (AMD EPYC).", "Our DFT code, HSE06 single point (10 atoms, 4×4×4 k-mesh): 19 s on 16 vCPUs (AMD EPYC).", "Our DFT code, r²SCAN single point with band energies (10 atoms, 108 k-points, bands at 4 k-points): 10 s on 4 vCPUs (AMD EPYC).", "Our DFT code, r²SCAN DFPT permittivity and Born charges with their ground state (10 atoms, 48 k-points): 64 s on 16 vCPUs (AMD EPYC).", "Our DFT code, r²SCAN DFPT Γ-point phonons with their ground state (10 atoms, 48 k-points): 5.3 min on 16 vCPUs (AMD EPYC).", "pydefect, finite-size charge corrections, 18 runs: 1 to 3 s each on 4 vCPUs (AMD EPYC), summing to 35 s.", "Its runs, timed or not, include those on the perfect crystal, and any on an element, but not those behind its hull of competing phases."]}}